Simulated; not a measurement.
{"formula": "Pd3PtS4", "space_group": "P4_2/m", "property": "Seebeck coefficient against doping and temperature", "of": {"carriers": "holes"}, "method": {"name": "Boltzmann equation at a constant relaxation time, on HSE06's bands with spin–orbit coupling, as our own script fitted them to its levels and r²SCAN's", "program": "The DFT code and BoltzTraP2 26.3.1", "known_error": "In our tests on five undoped semimetals at 300 K, it had the wrong sign in two, and missed the measured coefficients by 8 to 79 μV/K, while it gave another, Fe₂VAl, a false gap of about 1 eV. In later tests with the DFT code on ScAs and WSi₂, whose bands overlap by over 1 eV, it had the right signs, and missed their small coefficients by up to 7 μV/K. In our tests on 16 doped crystals with gaps under 1 eV in r²SCAN, it missed 66 measured coefficients by 20 μV/K in the median, and nine in ten by under 70."}, "notes": ["BoltzTraP2 interpolated the bands from 290 k-points that symmetry leaves distinct, and misses further points near the edges by about 1 meV.", "Each mass is that of one parabolic band with as many holes and the same conductivity or Seebeck coefficient. Those are of the holes alone, and count the undoped crystal's own among them.", "While one sign of carrier conducts, the coefficient depends on how the relaxation time changes with energy, and not on its length. The second set of values has scattering in proportion to the density of states, which in doped crystals missed measurements by more, nearly always falling short, and sometimes had the wrong sign.", "The highest power factor is sought among the dopings of 10¹⁷ to 10²¹ per cm³ that give the coefficient the carriers' own sign, and leave the Fermi level within 0.5 eV of the gap.", "Doping only moves the Fermi level in the static crystal's bands, which is crude at 10²¹ per cm³. Phonon drag and polarons are left out, and whether the crystal can be so doped or so heated isn't calculated.", "The remaining notes are on the crystal's structure and ground state.", "The ground state's two gaps alone don't show whether spin–orbit coupling has inverted the bands.", "With spin–orbit coupling a gap in r²SCAN is usually too narrow, unless the bands are inverted, so it needn't be nearer the real one than the gap without."], "caution": "Some of these results are doubtful; see the notes after them.", "values": {"net_doping_per_cm3": [1e+18, 1e+19, 1e+20, 1e+21], "seebeck_coefficient_microvolt_per_K": {"300 K": [610, 412, 224, 61], "600 K": [674, 489, 292, 103], "900 K": [57, 477, 324, 127]}, "seebeck_coefficient_with_scattering_by_density_of_states_microvolt_per_K": {"300 K": [528, 333, 162, 74], "600 K": [581, 465, 277, 126], "900 K": [-327, 323, 326, 142]}, "seebeck_coefficient_by_axis_microvolt_per_K": {"a": {"300 K": [571, 374, 193, 52], "600 K": [488, 457, 264, 68], "900 K": [-511, 52, 312, 154]}, "c": {"300 K": [613, 415, 226, 61], "600 K": [686, 491, 294, 104], "900 K": [432, 511, 325, 126]}}, "conductivity_over_relaxation_time_1e18_per_ohm_m_s": {"300 K": [0.031, 0.31, 3.0, 24], "600 K": [0.027, 0.27, 2.6, 23], "900 K": [0.096, 0.26, 2.4, 22]}, "conductivity_over_relaxation_time_by_axis_1e18_per_ohm_m_s": {"a": {"300 K": [0.0033, 0.032, 0.28, 1.8], "600 K": [0.0024, 0.021, 0.2, 1.5], "900 K": [0.057, 0.029, 0.17, 1.4]}, "c": {"300 K": [0.087, 0.87, 8.5, 68], "600 K": [0.076, 0.76, 7.5, 67], "900 K": [0.17, 0.72, 6.9, 64]}}, "undoped_seebeck_coefficient_microvolt_per_K": {"600 K": -140, "900 K": -120}, "undoped_seebeck_coefficient_with_scattering_by_density_of_states_microvolt_per_K": {"600 K": -587, "900 K": -386}, "undoped_seebeck_coefficient_by_axis_microvolt_per_K": {"a": {"600 K": -697, "900 K": -520}, "c": {"600 K": 471, "900 K": 306}}, "undoped_conductivity_over_relaxation_time_1e18_per_ohm_m_s": {"600 K": 0.0049, "900 K": 0.1}, "undoped_conductivity_over_relaxation_time_by_axis_1e18_per_ohm_m_s": {"a": {"600 K": 0.0038, "900 K": 0.078}, "c": {"600 K": 0.007, "900 K": 0.15}}, "undoped_carriers_of_each_sign_per_cm3": {"600 K": 6.7e+16, "900 K": 1.5e+18}, "fermi_level_below_the_valence_band_top_eV": {"300 K": [-0.11, -0.05, 0.01, 0.13], "600 K": [-0.29, -0.17, -0.05, 0.13], "900 K": [-0.43, -0.3, -0.12, 0.11]}, "conductivity_mass_in_electron_masses": {"300 K": [0.9, 0.9, 0.93, 1.2], "600 K": [1.1, 1.1, 1.1, 1.2], "900 K": [1.1, 1.1, 1.2, 1.3]}, "seebeck_mass_in_electron_masses": {"300 K": [2.5, 2.5, 2.5, 2.1], "600 K": [2.2, 2.2, 2.2, 1.9], "900 K": [1.9, 1.9, 1.9, 1.6]}, "highest_power_factor_over_relaxation_time_1e10_W_per_m_K2_s": {"300 K": 17, "600 K": 31, "900 K": 41}, "doping_at_that_power_factor_per_cm3": {"300 K": 2e+20, "600 K": 4e+20, "900 K": 5e+20}, "seebeck_coefficient_at_that_power_factor_microvolt_per_K": {"300 K": 157, "600 K": 174, "900 K": 180}, "gap_of_these_bands_eV": 0.76}, "structure": {"cell": {"a": 6.455, "c": 6.647}, "sites": [["Pd", "2c", 0, 0.5, 0], ["Pd", "4j", 0.47, 0.2549, 0], ["Pt", "2e", 0, 0, 0.25], ["S", "8k", 0.1925, 0.3057, 0.2285]], "relaxed_in": "r²SCAN", "starting_structure": "a calculated one, made by putting other elements into a structure from the Materials Project or the Crystallography Open Database and relaxing it with the learned potential PET-OMat"}, "ground_state": {"method": "r²SCAN", "program": "dft", "energy_above_hull_meV_per_atom": 4, "magnetic_order": "none"}, "notes_on_the_results": {"notes": ["The bands are r²SCAN's, corrected by a fit to HSE06's own levels at 48 k-points. Near the edges the fit misses a point that is left out of it by about 8 meV, on average.", "The bands have a gap of 0.76 eV, against a gap of 0.07 eV in r²SCAN with spin–orbit coupling.", "Within 0.3 eV of their top, the valence bands have maxima at Γ (one valley).", "The undoped crystal's own electrons and holes change the coefficient by 10 μV/K or more up to 10¹⁸ per cm³ at 600 K and up to 10¹⁹ at 900 K, and the second set's often at heavier doping and lower temperature too. Those values hang on the gap, and on giving electrons and holes the same relaxation time.", "The undoped values hang on the gap, and the coefficient above all on the assumption that electrons and holes have the same relaxation time. At 600 K they hold only for a perfect crystal, since a real one's defects can outnumber so few carriers. At 300 K the gap is too wide for the sums to give them.", "The values without an axis are for grains of all orientations side by side. It can conduct under 5% as well in the plane of a and b as it does at best, so the coefficient there is of little use, and a few carriers of the other sign can set it.", "The remaining notes are on the crystal's structure and ground state.", "In r²SCAN, a gap as narrow as this crystal's is often half the real one, or less."]}, "run_times": {"this_property": ["r²SCAN+SOC single point with band energies, 8 runs (16 atoms, 96 k-points): from 22 s (bands at 6 k-points) to 96 s (bands at 71 k-points) on 16 vCPUs, summing to 5.5 min.", "Gaussian-process model of a hybrid's correction to the bands, 4 runs: 2 s each on 4 vCPUs (Intel Xeon), summing to 8 s.", "HSE06+SOC single point with band energies, 7 runs (16 atoms, 3×3×3 k-mesh, bands at 6 k-points, light settings): 84 s to 2.2 min each on 32 vCPUs (Intel Xeon), summing to 13 min.", "BoltzTraP2, band interpolation and Boltzmann transport (16 atoms, 14 bands, 290 irreducible k-points): 4 s on 4 vCPUs (Intel Xeon).", "BoltzTraP2, band interpolation and search for valleys (16 atoms, 14 bands, 290 irreducible k-points): 2 s on 4 vCPUs (Intel Xeon).", "Together these used 8.2 vCPU-hours."]}}